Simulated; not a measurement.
{"formula": "Ni3Pt4In", "space_group": "Pmma", "property": "Bader charges", "method": {"name": "r²SCAN, with Bader's analysis of the density", "program": "our DFT code", "known_error": "In our tests on over 100 crystals, our DFT code's and VASP's mean charges of an element differed by 0.01 e in the median, and by about 0.3 e at most, in perchlorates, where our DFT code's match a calculation with all the electrons."}, "notes": ["A Bader charge is not an oxidation state: in a salt it's usually smaller, and in an alloy it also counts how the atoms share the space.", "Our own script averages the atoms' charges, and gives any maximum of the density on a bond between two like atoms of a non-metal or metalloid to those atoms.", "Electrons between the atoms, as in an electride, count as an atom's unless the density has a maximum there.", "The values leave out spin–orbit coupling.", "The remaining notes are on the crystal's structure and ground state.", "r²SCAN can give a metal moments that are too large, or that the real one lacks, and can choose the wrong order."], "values": {"mean_charges_e": {"Ni": 0.41, "Pt": -0.56, "In": 1.0}, "mean_basin_volumes_Å3": {"Ni": 10.5, "Pt": 17.5, "In": 12.7}}, "structure": {"cell": {"a": 8.843, "b": 5.605, "c": 4.614}, "sites": [["Ni", "2a", 0, 0, 0], ["Ni", "2e", 0.25, 0, 0.3648], ["Ni", "2f", 0.25, 0.5, 0.3913], ["Pt", "4h", 0, 0.2426, 0.5], ["Pt", "4k", 0.25, 0.2369, 0.8693], ["In", "2b", 0, 0.5, 0]], "relaxed_in": "r²SCAN", "starting_structure": "a calculated one from the Alexandria database"}, "ground_state": {"method": "r²SCAN", "program": "our DFT code", "energy_above_hull_meV_per_atom": 75, "magnetic_order": "ferromagnetic"}, "run_times": {"this_property": ["Our DFT code, r²SCAN single point with Bader charges (16 atoms, 384 k-points, spin-polarised): 4.2 min on 16 vCPUs (Intel Xeon)."]}}